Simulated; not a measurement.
{"formula": "Rb2HfCl4F2", "space_group": "C2/m", "property": "relaxed structure and formation energy", "method": {"name": "r²SCAN+rVV10", "program": "dft"}, "notes": ["A learned potential took the relaxation's first steps, and DFT finished it. No distortion of lower symmetry was looked for, except any that an order of spins or orbitals brings, so the crystal may be unstable against one.", "The values with spin–orbit coupling rest on a further run, with no atom moved. All the others leave it out.", "The hull is built from a list of measured and predicted phases of these elements, in the same method. Most of those were relaxed by a learned potential and then loosely by DFT, which in a few left the potential's cell as it was.", "In our tests the cohesive energies of 22 transition metals missed by 0.4 eV per atom on average, and a compound carries its elements' errors in proportion.", "The formation energy is relative to bcc Rb, hcp Hf, Cl₂ molecules and F₂ molecules.", "Our list of phases has no other structure of this formula, so none was compared.", "The gap of a halide in r²SCAN+rVV10 is typically 25 to 35% too narrow, by our tests."], "structure": {"cell": {"a": 11.284, "b": 7.103, "c": 5.592, "beta": 101.02}, "sites": [["Rb", "4i", 0.332, 0, 0.6746], ["Hf", "2a", 0, 0, 0], ["Cl", "8j", 0.0988, 0.2487, 0.7994], ["F", "4i", 0.1395, 0, 0.2727]], "relaxed_in": "r²SCAN+rVV10", "before_relaxation": {"source": "a calculated one from the Alexandria database", "space_group": "C2/m", "cell": {"a": 11.659, "b": 7.314, "c": 5.806, "beta": 101.66}, "sites": [["Rb", "4i", 0.3284, 0, 0.6753], ["Hf", "2a", 0, 0, 0], ["Cl", "8j", 0.0949, 0.2436, 0.8062], ["F", "4i", 0.1369, 0, 0.2655]]}}, "values": {"formation_energy_eV_per_atom": -2.811, "energy_above_hull_meV_per_atom": 22, "cohesive_energy_eV_per_atom": 4.52, "band_gap_eV": 4.72, "gap_is_direct": false, "least_direct_gap_eV": 4.77, "density_g_per_cm3": 4.0, "volume_Å3_per_atom": 24.44, "magnetic_order": "none", "formation_energy_with_spin_orbit_eV_per_atom": -2.81, "band_gap_with_spin_orbit_eV": 4.7, "least_direct_gap_with_spin_orbit_eV": 4.75, "dimensions_of_bonding": 3, "is_polar": false, "nearest_neighbours_Å": {"Hf–F": 1.97, "Hf–Cl": 2.47, "Rb–F": 2.81}, "neighbours": {"Rb": "3 F (1 at 2.81 and 2 at 3.57 Å) and 8 Cl at 3.35 to 3.45 Å", "Hf": "2 F at 1.97 Å (180° apart) and 4 Cl at 2.47 Å [HfF₂Cl₄ octahedron]", "Cl": "1 Hf at 2.47 Å and 4 Rb at 3.35 to 3.45 Å", "F": "1 Hf at 1.97 Å and 3 Rb (1 at 2.81 and 2 at 3.57 Å)"}, "lowest_mixture_of_other_formulas": [{"formula": "Rb2HfCl6", "space_group": "Fm-3m", "share_of_atoms": 0.6, "formation_energy_eV_per_atom": -2.362, "structure_is_by_analogy": true}, {"formula": "RbHfF5", "space_group": "Cmce", "share_of_atoms": 0.311, "formation_energy_eV_per_atom": -3.9, "structure_is_from": "the Materials Project"}, {"formula": "RbCl", "space_group": "Pm-3m", "share_of_atoms": 0.089, "formation_energy_eV_per_atom": -2.282, "structure_is_from": "the Materials Project"}], "energy_above_that_mixture_meV_per_atom": 22}, "notes_on_the_results": {"notes": ["The RbCl in the mixture lies 5 meV per atom below its usual form, which is in space group Fm-3m (COD 9009736).", "No moments survive from a start with parallel spins.", "The band gap is indirect, from the zone-boundary point k = (0, 0, 0.5) to Γ. The least direct gap lies at Γ. Here k is in the reciprocal axes of the conventional cell."], "on_the_method": {"known_error": "On compounds with a large volume per atom in our tests, it missed measured formation enthalpies by 0.06 eV per atom and volumes by 1.7% on average. Its competing phases and elements may have used any of our builds. Put on one zero, their energies agreed within 0.13 meV per atom in nine of ten, but about one magnetic run in fifty ended in another state."}}, "run_times": {"relaxation_and_ground_state": ["The learned potential PET-MAD, first guess at the structure, which DFT may not use (9 atoms): 18 s on 4 vCPUs (AMD EPYC).", "r²SCAN+rVV10 single point, 3 runs (9 atoms): from 9 s (30 k-points) to 14 s (192 k-points) on 4 vCPUs (Intel Xeon), summing to 36 s.", "r²SCAN+rVV10 relaxation (9 atoms, 48 k-points, 6 steps): 10 s on 16 vCPUs (Intel Xeon).", "r²SCAN+rVV10 single point with band energies (9 atoms, 50 k-points, bands at 97 k-points): 8 s on 16 vCPUs (Intel Xeon).", "r²SCAN+rVV10 single point with band energies (9 atoms, 50 k-points, bands at 32 k-points): 17 s on 4 vCPUs (Intel Xeon).", "r²SCAN+rVV10+SOC single point with band energies (9 atoms, 30 k-points, bands at 12 k-points): 5 s on 16 vCPUs (AMD EPYC).", "Together these used 11 vCPU-minutes."]}}